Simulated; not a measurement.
{"formula": "La5Pt3", "space_group": "P6_3/mcm", "property": "optical response and colour of a metal", "method": {"name": "r²SCAN", "program": "dft", "known_error": "In our tests on 21 metals, its reflectance near 633 nm missed the measured one by 4 percentage points in the median, but by 19 to 28 in copper, TiN and AuAl₂, and in an earlier test by 38 in VN."}, "notes": ["The spectrum is that of independent particles, without local fields or spin–orbit coupling. The free electrons' damping isn't calculated, but taken as 0.1 eV. The transitions between bands are smeared by 0.1 eV, and their lifetimes, which would smooth peaks and dips, are left out.", "A reflectance is a flat surface's at normal incidence, and the colour is that of its mirror reflection in daylight. They and ε are means over polarisations. The film is free-standing and has that mean ε, and the sunlight is AM1.5G. The sphere is far smaller than the wavelength, and a value for a range is a mean over photon energy. The dip is the lowest clear local minimum from 390 to 750 nm, and its place is only rough.", "r²SCAN misplaces the f levels of La, so the transitions from or to them are unreliable.", "The lowest plasmon is taken as the first energy at which ε₁ rises through zero with an ε₂ under 2, or under 5 if that zero is sharp. The strongest peak of energy loss can lie far higher. Over 8 eV ε₁ often grazes zero, so the plasmon can be many eV wide, and another zero could have counted. Its energy hasn't been tested against measurement."], "structure": {"cell": {"a": 8.614, "c": 6.97}, "sites": [["La", "4d", "1/3", "2/3", 0], ["La", "6g", 0.2502, 0, 0.25], ["Pt", "6g", 0.6111, 0, 0.25]], "relaxed_in": "r²SCAN", "starting_structure": "a calculated one from the Alexandria database"}, "values": {"unscreened_plasma_energy_of_free_electrons_eV": 2.44, "least_unscreened_plasma_energy_over_polarisations_eV": 2.36, "polarisation_of_plasmon_and_onset": "none, as they are those of the mean ε", "lowest_plasmon_eV": 11.24, "interband_onset_eV": null, "reflectance_percent": {"450 nm": 38, "550 nm": 64, "633 nm": 69, "650 nm": 70}, "permittivity_at_633_nm": {"ε1": -13, "ε2": 15}, "dip_in_reflectance": {"wavelength_nm": 430, "reflectance_percent": 34}, "interband_ε2": {"0.5 eV": 94, "0.75 eV": 66, "1 eV": 67, "1.25 eV": 38, "1.5 eV": 28, "2 eV": 14, "3 eV": 7.4, "5 eV": 8.6}, "plasmonic_quality_−ε1/ε2_at_633_nm": 0.83, "colour_CIELAB": {"L*": 84, "a*": -4, "b*": 22, "C*": 22}, "sunlight_absorbed_by_an_opaque_piece_percent": 35, "daylight_through_a_10_nm_film_percent": 35, "width_of_hyperbolic_range_eV": 0.0, "absorption_of_a_small_sphere_in_water_um2_per_um3": {"400 to 700 nm": 26, "700 to 1350 nm": 3.8}, "mean_interband_ε2_from_800_to_2500_nm": 56}, "ground_state": {"method": "r²SCAN", "program": "dft", "energy_above_hull_meV_per_atom": 33, "magnetic_order": "none"}, "notes_on_the_results": {"notes": ["The free electrons' plasma energy is 2.44 eV (2.4 across c and 2.6 along c). The mean ε₁ first rises through zero at 0.83 eV, but with an ε₂ of 64 that is too damped to count as a plasmon. The lowest zero that is sharp, or has little loss, is the plasmon at 11.24 eV.", "Up to 8 eV, the mean ε₂ of the transitions between bands has a local peak of 11 at 4.4 eV. It is already over 1 at 0.3 eV, the lowest energy that is looked at, so no onset is given. A clear window, in which it stays under 1 just above the plasmon, is looked for only where the plasmon lies under 5 eV.", "Between 0.5 and 5 eV, a small sphere of it in water absorbs with its most prominent peak at 2.68 eV, where its cross-section for each volume is 45 μm² per μm³ and ε is −2.9 + 6.0i for the polarisation that absorbs most. By 5 eV that cross-section has risen further, to 62. The sphere's plasmon needs ε₁ near −3.5 and a small ε₂.", "From 4.19 eV to 4.50 eV, ε₁ is negative for one polarisation and positive for another, and that is the widest of several such stretches. But to count as hyperbolic it has to be larger in size than ε₂ in both, and no such range is 0.05 eV wide. Within that stretch it comes nearest at 4.40 eV, where ε is −1.4 + 11i across c and 1.3 + 9.9i along c."]}, "run_times": {"this_property": ["r²SCAN single point with independent-particle optics (16 atoms, 175 k-points, 383 bands, k·p interpolation between the k-points): 5.1 min on 4 vCPUs (Intel Xeon)."]}}